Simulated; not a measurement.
{"formula": "MgGeP", "space_group": "P-3m1", "property": "Bader charges", "method": {"name": "r²SCAN, with Bader's analysis of the density", "program": "our DFT code", "known_error": "In our tests on over 100 crystals, our DFT code's and VASP's mean charges of an element differed by 0.01 e in the median, and by about 0.3 e at most, in perchlorates, where our DFT code's match a calculation with all the electrons."}, "notes": ["A Bader charge is not an oxidation state: in a salt it's usually smaller, and in an alloy it also counts how the atoms share the space.", "Our own script averages the atoms' charges, and gives any maximum of the density on a bond between two like atoms of a non-metal or metalloid to those atoms.", "Electrons between the atoms, as in an electride, count as an atom's unless the density has a maximum there."], "values": {"mean_charges_e": {"Mg": 1.62, "Ge": 0.2, "P": -1.82}, "mean_basin_volumes_Å3": {"Mg": 6.6, "Ge": 23.2, "P": 37.8}}, "structure": {"cell": {"a": 4.247, "c": 8.658}, "sites": [["Mg", "2d", "1/3", "2/3", 0.1279], ["Ge", "2d", "1/3", "2/3", 0.5468], ["P", "2d", "1/3", "2/3", 0.816]], "relaxed_in": "r²SCAN", "starting_structure": "a calculated one from the Alexandria database"}, "ground_state": {"method": "r²SCAN", "program": "our DFT code", "energy_above_hull_meV_per_atom": 109, "magnetic_order": "none"}, "notes_on_the_results": {"notes": ["The remaining notes are on the crystal's structure and ground state.", "The crystal's relaxation began in space group C2/m with 6 atoms in the primitive cell, and ended within 0.03 Å of the higher symmetry of space group P-3m1."]}, "run_times": {"this_property": ["Our DFT code, r²SCAN single point with Bader charges (6 atoms, 720 k-points): 25 s on 4 vCPUs (Intel Xeon)."]}}